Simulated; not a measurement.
{"formula": "GeSF2", "space_group": "Pnna", "property": "electric field gradients and quadrupole couplings", "method": {"name": "r²SCAN+rVV10", "program": "dft", "known_error": "In our tests on 74 crystals, 83 quadrupole couplings of various elements lay typically 10% from the measured ones, and within 25% four times in five, though small ones can be far off."}, "notes": ["The gradients are for atoms at rest. Vzz is the tensor's principal value of largest size. A coupling is the size of eQVzz/h, for the isotope's tabulated quadrupole moment Q (Stone, IAEA, INDC(NDS)-0833, 2021).", "The remaining notes are on the crystal's structure and ground state.", "The gap of a halide in r²SCAN+rVV10 is typically 25 to 35% too narrow, by our tests."], "values": {"sites": {"Ge": {"Vzz_1e21_V_per_m2": 3.47, "asymmetry": 0.8, "isotope": "73Ge", "quadrupole_coupling_size_MHz": 16.5, "highest_NQR_line_MHz": 2.6}, "S": {"Vzz_1e21_V_per_m2": -21.0, "asymmetry": 0.37, "Vzz_axis": "at 89° to its shortest bond (to Ge)", "isotope": "33S", "quadrupole_coupling_size_MHz": 35.2, "highest_NQR_line_MHz": 18.0}, "F": {"Vzz_1e21_V_per_m2": 16.7, "asymmetry": 0.08}}}, "structure": {"cell": {"a": 5.794, "b": 4.618, "c": 10.921}, "sites": [["Ge", "4c", 0.25, 0, 0.143], ["S", "4d", -0.0038, 0.25, 0.25], ["F", "8e", 0.0963, 0.7285, 0.4501]], "relaxed_in": "r²SCAN+rVV10", "starting_structure": "a calculated one from the Alexandria database"}, "ground_state": {"method": "r²SCAN+rVV10", "program": "dft", "energy_above_hull_meV_per_atom": 31, "magnetic_order": "none"}, "notes_on_the_results": {"notes": ["By Löwdin's projections, S's p orbital along the axis of Vzz holds 1.81 electrons, and the two across it 1.33 each on average. These counts move charge from anions to cations, so they compare only between sites with like neighbours, and to about 0.03 electron. In our tests such counts followed large changes of a gradient, but not always those of about 10%."]}, "run_times": {"this_property": ["r²SCAN+rVV10 single point with electric field gradients (16 atoms, 140 k-points): 8 s on 16 vCPUs (AMD EPYC).", "r²SCAN+rVV10 single point (16 atoms, 140 k-points): 11 s on 16 vCPUs (AMD EPYC).", "Together these used 5.1 vCPU-minutes."]}}